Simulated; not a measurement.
{"formula": "Ca2Zn2Ga", "space_group": "C2/c", "property": "relaxed structure and formation energy", "method": {"name": "r²SCAN", "program": "dft", "known_error": "On alloys and other crystals with few anions or none in our tests, it missed measured formation enthalpies by 0.05 eV per atom and volumes by 1.5% on average. Its competing phases and elements may have used any of our builds. Put on one zero, their energies agreed within 0.13 meV per atom in nine of ten, but about one magnetic run in fifty ended in another state."}, "notes": ["A learned potential took the relaxation's first steps, and DFT finished it. No distortion of lower symmetry was looked for, except any that an order of spins or orbitals brings, so the crystal may be unstable against one.", "The hull is built from a list of measured and predicted phases of these elements, in the same method. Most of those were relaxed by a learned potential and then loosely by DFT, which in a few left the potential's cell as it was.", "The states at the Fermi level are averaged over about 0.1 eV.", "The formation energy is relative to fcc Ca, hcp Zn and α-Ga."], "values": {"formation_energy_eV_per_atom": -0.379, "energy_above_hull_meV_per_atom": 29, "cohesive_energy_eV_per_atom": 2.37, "band_gap_eV": 0.0, "states_at_fermi_level_per_eV_per_atom": 0.34, "unenhanced_sommerfeld_coefficient_mJ_per_K2_per_mol_of_atoms": 0.81, "density_g_per_cm3": 4.19, "volume_Å3_per_atom": 22.25, "magnetic_order": "none", "dimensions_of_bonding": 3, "is_polar": false, "nearest_neighbours_Å": {"Zn–Zn": 2.57, "Zn–Ga": 2.62, "Ca–Zn": 3.06}, "neighbours": {"Ca": "6 Zn at 3.06 to 3.16 Å, 4 Ga at 3.32 to 3.53 Å and 5 Ca at 3.59 to 3.70 Å", "Zn": "2 Zn at 2.57 and 3.08 Å, 2 Ga at 2.62 and 2.67 Å and 6 Ca at 3.06 to 3.16 Å", "Ga": "4 Zn (2 at 2.62 and 2 at 2.67 Å) and 8 Ca at 3.32 to 3.53 Å [icosahedron]"}, "lowest_mixture_of_other_formulas": [{"formula": "CaZn2", "space_group": "Imma", "share_of_atoms": 0.4, "formation_energy_eV_per_atom": -0.318, "structure_is_from": "the Materials Project"}, {"formula": "Ca8Ga7", "space_group": "P2_13", "share_of_atoms": 0.333, "formation_energy_eV_per_atom": -0.519, "structure_is_by_analogy": true}, {"formula": "Ca2Zn3Ga", "space_group": "Cm", "share_of_atoms": 0.267, "formation_energy_eV_per_atom": -0.406, "structure_is_from": "the Materials Project"}], "energy_above_that_mixture_meV_per_atom": 29}, "structure": {"cell": {"a": 9.676, "b": 5.836, "c": 8.059, "beta": 102.11}, "sites": [["Ca", "8f", 0.1493, 0.1339, 0.15], ["Zn", "8f", 0.1362, 0.3627, 0.5013], ["Ga", "4e", 0, 0.628, 0.25]], "relaxed_in": "r²SCAN", "before_relaxation": {"source": "a calculated one from the Alexandria database", "space_group": "C2/c", "cell": {"a": 9.862, "b": 5.876, "c": 8.096, "beta": 102.31}, "sites": [["Ca", "8f", 0.1493, 0.1325, 0.1497], ["Zn", "8f", 0.1357, 0.3634, 0.4993], ["Ga", "4e", 0, 0.6352, 0.25]]}}, "notes_on_the_results": {"notes": ["Another structure of this formula, one from Alexandria in space group C2/m, lies 6 meV per atom below the crystal. That structure has a formation energy of −0.385 eV per atom and 22.9 Å³ per atom, and is listed with 10 atoms in its primitive cell. On its own mesh of k-points, that structure's gap is zero in r²SCAN.", "No lower state came from starting with parallel spins."]}, "run_times": {"relaxation_and_ground_state": ["The learned potential PET-MAD, first guess at the structure, which DFT may not use (10 atoms): 15 s on 4 vCPUs (AMD EPYC).", "r²SCAN single point, 2 runs (10 atoms): 14 s (180 k-points, light settings) and 18 s (48 k-points, spin-polarised) on 4 vCPUs (AMD EPYC).", "r²SCAN single point, 3 runs (10 atoms): from 8 s (180 k-points, spin-polarised, light settings) to 9 s (405 k-points) on 16 vCPUs (AMD EPYC), summing to 26 s.", "r²SCAN relaxation (10 atoms, 192 k-points, 4 steps): 14 s on 16 vCPUs (AMD EPYC).", "r²SCAN single point with band energies (10 atoms, 196 k-points, bands at 298 k-points): 16 s on 16 vCPUs (AMD EPYC).", "Together these used 18 vCPU-minutes."]}}